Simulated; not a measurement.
{"formula": "Ag3CuCl4", "space_group": "I-42m", "property": "orbital make-up of the electronic states", "method": {"name": "r²SCAN+rVV10, with Löwdin's projections of the states", "program": "our DFT code", "known_error": "In our tests on 61 crystals, our DFT code and VASP agreed within 0.05 eV on a centre and 1 point on a share nine times in ten, but another choice of orbitals often changes a share by 10 to 60% of itself, and typically moves a centre by 0.1 eV, or by 0.3 for an early metal's d and 0.7 for a metal's p."}, "notes": ["Our DFT code projects the states on free atoms' orbitals, made orthogonal by Löwdin's method, and our own script averages over energy, so counts and shares are approximate.", "A shell's centre is the mean energy of the middle 80% of its filled states, over all its element's atoms, and its marks are the means around their 10% and 90% points. Its count includes its share of the bonds, so a formally empty shell has one too.", "Energies are from the valence-band top, and states are counted down to −12 eV, or −17 for Cl 3p. A shell may have gaps between its marks, so its centre is a mean and needn't be a level. Weight in a distant band can pull a mark far out, and the centre too.", "The shares of the highest filled and the lowest empty state are means over any states that are degenerate with them. Those within 0.3 eV can differ, since a flatter band nearby can outweigh that state.", "The remaining notes are on the crystal's structure and ground state.", "r²SCAN binds monovalent Cu in halides too weakly against divalent Cu and the metal, by 0.3 to 0.5 eV for each Cu atom in our tests against measurement. So it makes the real CuCl, CuBr and CuI unstable, and halides with less Cu too stable.", "r²SCAN+rVV10 puts Cu's and Ag's filled d levels too high, so such a compound's gap is typically 1 to 2 eV too narrow, and can close."], "caution": "Some of these results are doubtful; see the notes after them.", "values": {"filled_shells": {"Ag 4d": {"electrons_per_atom": 9.9, "centre_eV": -3.27, "lower_mark_eV": -5.1, "upper_mark_eV": -2.1}, "Cu 3d": {"electrons_per_atom": 9.8, "centre_eV": -0.94, "lower_mark_eV": -2.9, "upper_mark_eV": -0.2}, "Cl 3p": {"electrons_per_atom": 5.6, "centre_eV": -4.5, "lower_mark_eV": -6.0, "upper_mark_eV": -1.7}}, "shares_within_0.3_eV_of_the_valence_band_top_percent": {"Cu 3d": 73, "Cl 3p": 21, "Ag 4d": 2, "the rest": 4}, "shares_within_0.3_eV_of_the_conduction_band_bottom_percent": {"Cl 3p": 5, "Cu 3d": 4, "Ag 4d": 2, "the rest": 90}, "shares_of_the_highest_filled_state_percent": {"Cu 3d": 72, "Cl 3p": 23, "Ag 4d": 2, "the rest": 3}, "shares_of_the_lowest_empty_state_percent": {"Cu 3d": 4, "Ag 4d": 1, "the rest": 94}}, "structure": {"cell": {"a": 6.698, "c": 7.388}, "sites": [["Ag", "2a", 0, 0, 0], ["Ag", "4d", 0, 0.5, 0.25], ["Cu", "2b", 0, 0, 0.5], ["Cl", "8i", 0.2326, 0.2326, 0.3921]], "relaxed_in": "r²SCAN+rVV10", "starting_structure": "a calculated one from the Alexandria database"}, "ground_state": {"method": "r²SCAN+rVV10", "program": "our DFT code", "energy_above_hull_meV_per_atom": 64, "magnetic_order": "none"}, "notes_on_the_results": {"notes": ["The rest of the states lies in shells that aren't named, such as most elements' outer s, or in no orbital, as between the atoms. At the conduction-band bottom it is so large that the named shells are a poor description. Most metals' empty p shells aren't projected on, so their neighbours' counts and shares take in part of that weight.", "The remaining notes are on the crystal's structure and ground state.", "The crystal's relaxation moved far from the starting structure.", "Another structure of this formula, one from Alexandria in space group Pmn2_1, lies 5 meV per atom below the crystal."]}, "run_times": {"this_property": ["Our DFT code, r²SCAN+rVV10 single point with density of states (8 atoms, 6×6×6 k-mesh, 12×12×12 k-mesh for the density of states): 31 s on 16 vCPUs (Intel Xeon)."]}}